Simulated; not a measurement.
{"formula": "Cr5Te4Se4", "space_group": "C2/m", "property": "relaxed structure and formation energy", "method": {"name": "r²SCAN", "program": "dft", "known_error": "On magnetic metals in our tests, it missed measured formation enthalpies by 0.08 eV per atom and volumes by 2% on average. Its competing phases and elements may have used any of our builds. Put on one zero, their energies agreed within 0.13 meV per atom in nine of ten, but about one magnetic run in fifty ended in another state."}, "notes": ["A learned potential took the relaxation's first steps, and DFT finished it. No distortion of lower symmetry was looked for, except any that an order of spins or orbitals brings, so the crystal may be unstable against one.", "The values with spin–orbit coupling rest on a further run, with no atom moved and the spins started along c. All the others leave it out.", "The hull is built from a list of measured and predicted phases of these elements, in the same method. Most of those were relaxed by a learned potential and then loosely by DFT, which in a few left the potential's cell as it was.", "In our tests the cohesive energies of 22 transition metals missed by 0.4 eV per atom on average, and a compound carries its elements' errors in proportion.", "The states at the Fermi level are averaged over about 0.1 eV.", "A label such as Cr1 counts that element's sites, in the structure's order.", "Without a U, r²SCAN can turn an insulating sulfide or selenide with moments into a metal, as r²SCAN did GaV₄S₈ in our tests, though most such metals had no gap in HSE06 either.", "r²SCAN can give a metal moments that are too large, or that the real one lacks, and can choose the wrong order.", "r²SCAN's large moments on Cr made several metals' volumes over 5% too large in our tests."], "structure": {"cell": {"a": 12.13, "b": 7.408, "c": 8.819, "beta": 131.28}, "sites": [["Cr", "2a", 0, 0, 0], ["Cr", "4h", 0, 0.2268, 0.5], ["Cr", "4i", 0.2611, 0, 0.996], ["Te", "4i", 0.2235, 0, 0.6635], ["Te", "4i", 0.2966, 0, 0.3396], ["Se", "8j", 0.0581, 0.2355, 0.8402]], "relaxed_in": "r²SCAN", "before_relaxation": {"source": "a calculated one from the Open Quantum Materials Database", "space_group": "C2/m", "cell": {"a": 11.924, "b": 7.417, "c": 8.764, "beta": 131.4}, "sites": [["Cr", "2a", 0, 0, 0], ["Cr", "4h", 0, 0.2223, 0.5], ["Cr", "4i", 0.2596, 0, 0.9936], ["Te", "4i", 0.2274, 0, 0.6641], ["Te", "4i", 0.299, 0, 0.3421], ["Se", "8j", 0.0554, 0.2371, 0.8383]]}}, "values": {"formation_energy_eV_per_atom": -0.604, "energy_above_hull_meV_per_atom": 31, "cohesive_energy_eV_per_atom": 3.42, "band_gap_eV": 0.0, "states_at_fermi_level_per_eV_per_atom": 0.26, "unenhanced_sommerfeld_coefficient_mJ_per_K2_per_mol_of_atoms": 0.62, "density_g_per_cm3": 6.06, "volume_Å3_per_atom": 22.91, "magnetic_order": "ferromagnetic", "kind_of_order_is_decided_in_this_method": true, "net_moment_μB_per_formula_unit": 14.28, "formation_energy_with_spin_orbit_eV_per_atom": -0.602, "band_gap_with_spin_orbit_eV": 0.0, "states_at_fermi_level_with_spin_orbit_per_eV_per_atom": 0.26, "dimensions_of_bonding": 3, "is_polar": false, "nearest_neighbours_Å": {"Cr–Se": 2.56, "Cr–Te": 2.65}, "neighbours": {"Cr1": "4 Se at 2.62 Å and 2 Te at 2.77 Å [CrSe₄Te₂ octahedron, angles 84 to 96°]", "Cr2": "2 Se at 2.59 Å and 4 Te (2 at 2.66 and 2 at 2.75 Å) [CrSe₂Te₄ octahedron, angles 85 to 102°]", "Cr3": "4 Se at 2.56 Å and 2 Te at 2.65 and 2.77 Å [CrSe₄Te₂ octahedron, angles 86 to 100°]", "Te1": "3 Cr (1 at 2.65 and 2 at 2.66 Å)", "Te2": "4 Cr (2 at 2.75 and 2 at 2.77 Å)", "Se": "4 Cr (2 at 2.56, 1 at 2.59 and 1 at 2.62 Å)"}, "shortest_distances_of_other_pairs_Å": {"Cr–Cr": 3.19}, "lowest_mixture_of_other_formulas": [{"formula": "Cr2Se3", "space_group": "R-3", "share_of_atoms": 0.513, "formation_energy_eV_per_atom": -0.834, "structure_is_from": "the Materials Project"}, {"formula": "Cr5Te8", "space_group": "C2/m", "share_of_atoms": 0.429, "formation_energy_eV_per_atom": -0.444, "structure_is_from": "the Materials Project"}, {"formula": "CrTe3", "space_group": "P2_1/c", "share_of_atoms": 0.059, "formation_energy_eV_per_atom": -0.293, "structure_is_from": "the Materials Project"}], "energy_above_that_mixture_meV_per_atom": 31}, "notes_on_the_results": {"notes": ["Through its 2 Te and 4 Se, Cr1 shares faces with 2 Cr, and corners with 12 Cr (Cr–Se/Te–Cr 130°). Through its 4 Te and 2 Se, Cr2 shares edges with 6 Cr, and corners with 4 Cr (Cr–Se/Te–Cr 130°). Through its 2 Te and 4 Se, Cr3 shares a face with 1 Cr, edges with 6 Cr, and corners with 2 Cr (Cr–Se–Cr 130°).", "The formation energy is relative to antiferromagnetic bcc Cr, trigonal Te and trigonal Se.", "Another structure of this formula, one from OQMD in space group C2/m too but with its atoms arranged differently, lies 6 meV per atom below the crystal. That structure has a formation energy of −0.610 eV per atom and 23.4 Å³ per atom, and is listed with 13 atoms in its primitive cell. On its own mesh of k-points, that structure's gap is zero in r²SCAN (a full calculation may find another magnetic order, and a gap that differs by about 1 eV).", "Its electrons could fill whole bands, but these overlap the next by at least 0.91 eV."]}, "run_times": {"relaxation_and_ground_state": ["The learned potential PET-OMat, first guess at the structure, which DFT may not use (13 atoms): 9 s on 4 vCPUs (AMD EPYC).", "r²SCAN single point (13 atoms, 32 k-points, spin-polarised): 35 s on 4 vCPUs (Intel Xeon).", "r²SCAN single point, 28 runs (spin-polarised): from 13 s (26 atoms, 80 k-points, light settings) to 71 s (26 atoms, 180 k-points) on 16 vCPUs, summing to 14 min.", "r²SCAN relaxation, 3 runs (spin-polarised): from 38 s (13 atoms, 150 k-points, 6 steps) to 82 s (26 atoms, 72 k-points, 5 steps) on 16 vCPUs, summing to 2.7 min.", "r²SCAN single point with band energies (13 atoms, 360 k-points, bands at 206 k-points, spin-polarised): 44 s on 16 vCPUs (AMD EPYC).", "r²SCAN single point with density of states (13 atoms, 4×4×4 k-mesh, 8×8×8 k-mesh for the density of states, spin-polarised): 28 s on 16 vCPUs (Intel Xeon).", "r²SCAN+SOC single point with density of states (13 atoms, 4×4×4 k-mesh, 8×8×8 k-mesh for the density of states): 1.8 min on 16 vCPUs (Intel Xeon).", "Together these used 5.3 vCPU-hours."]}}